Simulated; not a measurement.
{"formula": "MoCoGe", "space_group": "Pnma", "property": "plasma frequency and Fermi velocity", "method": {"name": "r²SCAN", "program": "The DFT code and BoltzTraP2 26.3.1", "known_error": "In our tests on 28 metals, its plasma frequencies missed the measured ones by 13% in the median and were mostly too high, most of all in the magnets Fe and FeSn, at 1.7 and 2.6 times the measured."}, "notes": ["BoltzTraP2 interpolated the bands from 570 irreducible k-points. The sums over the Fermi surface are at 300 K, without spin–orbit coupling. The plasma frequency is Drude's, unscreened. All electrons are taken to have one mean free path λ, which isn't calculated. Correlations that make electrons heavier are left out.", "These are the figures of the magnetic order that is given, and can change much with that order.", "The remaining notes are on the crystal's structure and ground state.", "r²SCAN puts the magnetic metals Cr, Fe and Co too low in energy beside many of their compounds, so one that has been made can seem unstable, most of all where that element is among its competing phases.", "r²SCAN can give a metal moments that are too large, or that the real one lacks, and can choose the wrong order."], "structure": {"cell": {"a": 6.054, "b": 3.771, "c": 6.978}, "sites": [["Mo", "4c", 0.0218, 0.25, 0.1849], ["Co", "4c", 0.1439, 0.25, 0.561], ["Ge", "4c", 0.2653, 0.25, 0.8819]], "relaxed_in": "r²SCAN", "starting_structure": "a calculated one from the Open Quantum Materials Database"}, "values": {"plasma_frequency_eV": 1.93, "rms_fermi_velocity_1e5_m_per_s": 2.01, "resistivity_times_mean_free_path_1e-16_ohm_m2": 28.6, "lowest_plasma_frequency_eV": 1.85, "highest_plasma_frequency_eV": 1.98, "resistivity_times_mean_free_path_along_best_axis_1e-16_ohm_m2": 27.5, "resistivity_times_mean_free_path_along_worst_axis_1e-16_ohm_m2": 30.0, "spin_polarisation_of_current_percent": 15}, "ground_state": {"method": "r²SCAN", "program": "dft", "energy_above_hull_meV_per_atom": 50, "magnetic_order": "ferromagnetic"}, "notes_on_the_results": {"notes": ["The plasma frequency is 1.98 eV along b, 1.95 along c and 1.85 along a, with a root mean square of 1.93.", "The resistivity times λ is 27.5 × 10⁻¹⁶ Ω m² along b, 28.3 along c and 30.0 along a, with a harmonic mean of 28.6.", "The mean plasma frequency is 1.46 eV for the majority spin and 1.26 eV for the minority spin, which add in squares. In these sums the two spins have 0.32 and 0.14 states per eV and atom, with root-mean-square velocities of 1.83 and 2.36 × 10⁵ m/s. With one relaxation time, the current's spin polarisation is 15%, in favour of the majority spin."]}, "run_times": {"this_property": ["r²SCAN single point with band energies, 6 runs (12 atoms, 540 k-points, spin-polarised): from 24 s (bands at 90 k-points) to 34 s (bands at 320 k-points) on 16 vCPUs (AMD EPYC), summing to 2.9 min.", "BoltzTraP2, band interpolation and Boltzmann transport, 3 runs (12 atoms, 16 bands): from 6 s (90 irreducible k-points) to 8 s (570 irreducible k-points) on 4 vCPUs (AMD EPYC), summing to 21 s.", "Together these used 48 vCPU-minutes."]}}